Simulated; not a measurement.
{"formula": "K2Mg2SbAs", "space_group": "P4mm", "property": "Mössbauer parameters", "of": {"nucleus": "121Sb"}, "method": {"name": "r²SCAN+rVV10", "program": "dft", "known_error": "In our tests its isomer shifts missed 16 measured ones by 0.5 mm/s on average, and its quadrupole couplings missed 83 measured ones of various elements, three of them Sb's, by 10% in the median."}, "notes": ["The parameters are for atoms at rest. Velocities are for the γ ray of 37.13 keV. The coupling is eQVzz, for the ground level's tabulated quadrupole moment Q of −543 mb (Stone, IAEA, INDC(NDS)-0833, 2021).", "The isomer shift is against InSb, from the density at the nucleus by a straight line that is fitted to the measured shifts of 16 sites. In our tests that line put InSb itself at +0.47 mm/s, and not at zero. How well it ranks similar crystals hasn't been tested.", "Spin–orbit coupling is left out, which can move the gradients at and beside Sb. In our tests it moved some heavy elements' by next to nothing, and Bi's in Bi₂Se₃ by over half.", "The remaining notes are on the crystal's structure and ground state.", "The gap in r²SCAN+rVV10 is typically 20 to 30% too narrow, by our tests.", "With spin–orbit coupling a gap in r²SCAN+rVV10 is usually too narrow, so it needn't be nearer the real one than the gap without."], "structure": {"cell": {"a": 4.663, "c": 7.961}, "sites": [["K", "1a", 0, 0, 0], ["K", "1b", 0.5, 0.5, 0.2871], ["Mg", "2c", 0.5, 0, 0.6594], ["Sb", "1a", 0, 0, 0.4486], ["As", "1b", 0.5, 0.5, 0.8415]], "relaxed_in": "r²SCAN+rVV10", "starting_structure": "a calculated one from the Open Quantum Materials Database"}, "values": {"sites": {"Sb": {"isomer_shift_mm_per_s": 1.35, "quadrupole_coupling_mm_per_s": -2.41, "Vzz_1e21_V_per_m2": 5.51, "asymmetry": 0, "Vzz_axis": "along c"}}}, "ground_state": {"method": "r²SCAN+rVV10", "program": "dft", "energy_above_hull_meV_per_atom": 15, "magnetic_order": "none"}, "notes_on_the_results": {"notes": ["By Löwdin's projections, Sb's valence shell holds 1.76 s and 4.93 p electrons, of which the p orbital along the axis of Vzz holds 1.63 electrons, and the two across it 1.65 each on average. These counts move charge from anions to cations, so they compare only between sites with like neighbours, and to about 0.03 electron. In our tests an imbalance of under 0.2 electron followed the gradient poorly. In a few test crystals an s electron was worth about −19 mm/s of shift, and a p electron +1."]}, "run_times": {"this_property": ["r²SCAN+rVV10 single point with electric field gradients (6 atoms, 216 k-points): 7 s on 4 vCPUs (AMD EPYC).", "r²SCAN+rVV10 single point (6 atoms, 216 k-points): 19 s on 4 vCPUs (Intel Xeon).", "Together these used 1.7 vCPU-minutes."]}}